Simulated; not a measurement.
{"series": "AlN with 6 Mg on cation sites and 6 Zr on cation sites, in a cell of 48 formula units, stress-free", "what_changes": "the dopants' arrangement", "about": "These values are gathered from the members' own records, and the series may have further members that aren't given here. A pair of members is compared in the methods that have both. The methods disagree on it if two put it in opposite orders, each by more than any stated margin, and it's otherwise too close to tell if one is within that margin. Signs are counted likewise. A percentage is null where the mean size is within the margin. Agreement between methods doesn't show that they're right.", "quantities": [{"quantity": "the rock salt phase's energy over the wurtzite phase's, in meV per formula unit", "methods_and_checks": ["DFT, from structures that the learned potential PET-MAD proposed. Each semilocal functional has its own relaxations, and any other method is a single point on those of r²SCAN+rVV10. Rock salt's cations are always quasi-random. The nearest checks against measurements follow, for r²SCAN+rVV10. The dopant's share past which rock salt is lower than wurtzite, against where it first appears in films: 33% off on 4 values (mark 25%). This missed our marks. It's 49% against 35 to 40% in AlScN, 37% against 58% in ZnMgO, and 19% against 30% in AlCrN."], "members": [{"member": "in quasi-random arrangement 1", "r²SCAN+rVV10": 171.9, "r²SCAN": 214.6, "PBEsol": 89.5, "LDA": 73.1, "HSE06": 168.2}, {"member": "in quasi-random arrangement 2", "r²SCAN+rVV10": 217.1, "r²SCAN": 259.3, "PBEsol": 131.7, "LDA": 117.8, "HSE06": 211.4}, {"member": "in quasi-random arrangement 3", "r²SCAN+rVV10": 205.1, "r²SCAN": 247.7, "PBEsol": 121.1, "LDA": 106.0, "HSE06": 201.1}, {"member": "in quasi-random arrangement 4", "r²SCAN+rVV10": 192.2, "r²SCAN": 235.0, "PBEsol": 107.2, "LDA": 91.5, "HSE06": 187.2}, {"member": "filling adjacent basal planes in turn", "r²SCAN+rVV10": 153.9, "r²SCAN": 197.3, "PBEsol": 76.4, "LDA": 59.1, "HSE06": 149.4}, {"member": "confined to every second basal plane", "r²SCAN+rVV10": 157.0, "r²SCAN": 200.0, "PBEsol": 75.9, "LDA": 59.3, "HSE06": 152.9}, {"member": "filling whole columns along c", "r²SCAN+rVV10": 233.3, "r²SCAN": 275.8, "PBEsol": 147.0, "LDA": 132.5, "HSE06": 230.5}], "agreement": {"margin": 2.0, "all methods": {"on_each_member's_sign": {"agree": 7, "disagree": 0}, "on_each_pair's_order": {"agree": 20, "disagree": 0, "too_close_to_tell": 1}}, "r²SCAN against r²SCAN+rVV10": {"on_each_member's_sign": {"agree": 7, "disagree": 0}, "on_each_pair's_order": {"agree": 21, "disagree": 0}, "mean_difference": 42.7, "mean_absolute_difference_as_percent_of_the_mean_size": 22.5, "mean_absolute_difference_in_changes_between_members_as_percent_of_their_mean_size": 1.2}, "PBEsol against r²SCAN+rVV10": {"on_each_member's_sign": {"agree": 7, "disagree": 0}, "on_each_pair's_order": {"agree": 20, "disagree": 0, "too_close_to_tell": 1}, "mean_difference": -83.1, "mean_absolute_difference_as_percent_of_the_mean_size": 43.7, "mean_absolute_difference_in_changes_between_members_as_percent_of_their_mean_size": 9.6}, "LDA against r²SCAN+rVV10": {"on_each_member's_sign": {"agree": 7, "disagree": 0}, "on_each_pair's_order": {"agree": 20, "disagree": 0, "too_close_to_tell": 1}, "mean_difference": -98.7, "mean_absolute_difference_as_percent_of_the_mean_size": 52.0, "mean_absolute_difference_in_changes_between_members_as_percent_of_their_mean_size": 6.3}, "HSE06 against r²SCAN+rVV10": {"on_each_member's_sign": {"agree": 7, "disagree": 0}, "on_each_pair's_order": {"agree": 21, "disagree": 0}, "mean_difference": -4.26, "mean_absolute_difference_as_percent_of_the_mean_size": 2.2, "mean_absolute_difference_in_changes_between_members_as_percent_of_their_mean_size": 3.0}}}, {"quantity": "the wurtzite phase's gap, in eV", "methods_and_checks": ["DFT, from structures that the learned potential PET-MAD proposed. Each semilocal functional has its own relaxations, and any other method is a single point on those of r²SCAN+rVV10. The gap counts a defect's level. The nearest checks against measurements follow. The HSE06 gap, against AlScN, AlBN, AlYN and ZnMgO films: 12% off on 13 values (mark 10%); the changes are 39% off; 7 of 8 go the right way. This missed our marks."], "members": [{"member": "in quasi-random arrangement 1", "r²SCAN+rVV10": 2.22, "r²SCAN": 2.23, "PBEsol": 1.87, "LDA": 1.83, "HSE06": 3.01}, {"member": "in quasi-random arrangement 2", "r²SCAN+rVV10": 2.9, "r²SCAN": 2.92, "PBEsol": 2.5, "LDA": 2.47, "HSE06": 3.72}, {"member": "in quasi-random arrangement 3", "r²SCAN+rVV10": 2.91, "r²SCAN": 2.93, "PBEsol": 2.5, "LDA": 2.49, "HSE06": 3.71}, {"member": "in quasi-random arrangement 4", "r²SCAN+rVV10": 2.59, "r²SCAN": 2.61, "PBEsol": 2.21, "LDA": 2.18, "HSE06": 3.41}, {"member": "filling adjacent basal planes in turn", "r²SCAN+rVV10": 2.46, "r²SCAN": 2.48, "PBEsol": 2.1, "LDA": 2.09, "HSE06": 3.19}, {"member": "confined to every second basal plane", "r²SCAN+rVV10": 2.68, "r²SCAN": 2.69, "PBEsol": 2.3, "LDA": 2.29, "HSE06": 3.49}, {"member": "filling whole columns along c", "r²SCAN+rVV10": 3.65, "r²SCAN": 3.67, "PBEsol": 3.14, "LDA": 3.14, "HSE06": 4.43}], "agreement": {"margin": 0.03, "all methods": {"on_each_member's_sign": {"agree": 7, "disagree": 0}, "on_each_pair's_order": {"agree": 20, "disagree": 0, "too_close_to_tell": 1}}, "r²SCAN against r²SCAN+rVV10": {"on_each_member's_sign": {"agree": 7, "disagree": 0}, "on_each_pair's_order": {"agree": 20, "disagree": 0, "too_close_to_tell": 1}, "mean_difference": 0.0171, "mean_absolute_difference_as_percent_of_the_mean_size": 0.6, "mean_absolute_difference_in_changes_between_members_as_percent_of_their_mean_size": 0.9}, "PBEsol against r²SCAN+rVV10": {"on_each_member's_sign": {"agree": 7, "disagree": 0}, "on_each_pair's_order": {"agree": 20, "disagree": 0, "too_close_to_tell": 1}, "mean_difference": -0.399, "mean_absolute_difference_as_percent_of_the_mean_size": 14.4, "mean_absolute_difference_in_changes_between_members_as_percent_of_their_mean_size": 10.9}, "LDA against r²SCAN+rVV10": {"on_each_member's_sign": {"agree": 7, "disagree": 0}, "on_each_pair's_order": {"agree": 20, "disagree": 0, "too_close_to_tell": 1}, "mean_difference": -0.417, "mean_absolute_difference_as_percent_of_the_mean_size": 15.0, "mean_absolute_difference_in_changes_between_members_as_percent_of_their_mean_size": 9.6}, "HSE06 against r²SCAN+rVV10": {"on_each_member's_sign": {"agree": 7, "disagree": 0}, "on_each_pair's_order": {"agree": 20, "disagree": 0, "too_close_to_tell": 1}, "mean_difference": 0.793, "mean_absolute_difference_as_percent_of_the_mean_size": 28.6, "mean_absolute_difference_in_changes_between_members_as_percent_of_their_mean_size": 6.7}}}, {"quantity": "the barrier to uniform reversal by the layered hexagonal structure, in meV per formula unit", "methods_and_checks": ["DFT, from structures that the learned potential PET-MAD proposed. Each semilocal functional has its own relaxations, and any other method is a single point on those of r²SCAN+rVV10. A barrier is its top over the starting state, so it leaves out the larger climb from any lower structure on the way. Barriers have no measured values. The nearest checks against measurements follow, for r²SCAN+rVV10. The steepest slope of a uniform reversal's energy against its polarisation, in stress-free cells, against alloy films' coercive fields: 4.0 times as large on 9 values (mark 50%). This missed our marks. In clamped AlScN it's 6 times. Films switch by nuclei and moving walls. That slope's relative changes, against those of coercive fields: the changes are 39% off; 12 of 14 go the right way. This met our marks."], "members": [{"member": "in quasi-random arrangement 1", "r²SCAN+rVV10": 121.2, "r²SCAN": 130.0, "PBEsol": 91.6, "LDA": 87.9, "HSE06": 117.6}, {"member": "in quasi-random arrangement 2", "r²SCAN+rVV10": 129.7, "r²SCAN": 138.4, "PBEsol": 99.0, "LDA": 95.6, "HSE06": 125.7}, {"member": "in quasi-random arrangement 3", "r²SCAN+rVV10": 125.9, "r²SCAN": 134.6, "PBEsol": 96.5, "LDA": 93.3, "HSE06": 121.8}, {"member": "in quasi-random arrangement 4", "r²SCAN+rVV10": 144.0, "r²SCAN": 152.9, "PBEsol": 111.3, "LDA": 108.3, "HSE06": 139.7}, {"member": "filling adjacent basal planes in turn", "r²SCAN+rVV10": 176.2, "r²SCAN": 184.8, "PBEsol": 145.0, "LDA": 143.4, "HSE06": 168.7}, {"member": "confined to every second basal plane", "r²SCAN+rVV10": 153.5, "r²SCAN": 162.8, "PBEsol": 119.8, "LDA": 117.1, "HSE06": 146.7}, {"member": "filling whole columns along c", "r²SCAN+rVV10": 154.1, "r²SCAN": 163.2, "PBEsol": 120.0, "LDA": 116.8, "HSE06": 149.6}], "agreement": {"margin": 2.0, "all methods": {"on_each_member's_sign": {"agree": 7, "disagree": 0}, "on_each_pair's_order": {"agree": 20, "disagree": 0, "too_close_to_tell": 1}}, "r²SCAN against r²SCAN+rVV10": {"on_each_member's_sign": {"agree": 7, "disagree": 0}, "on_each_pair's_order": {"agree": 20, "disagree": 0, "too_close_to_tell": 1}, "mean_difference": 8.87, "mean_absolute_difference_as_percent_of_the_mean_size": 6.2, "mean_absolute_difference_in_changes_between_members_as_percent_of_their_mean_size": 1.3}, "PBEsol against r²SCAN+rVV10": {"on_each_member's_sign": {"agree": 7, "disagree": 0}, "on_each_pair's_order": {"agree": 20, "disagree": 0, "too_close_to_tell": 1}, "mean_difference": -31.6, "mean_absolute_difference_as_percent_of_the_mean_size": 22.0, "mean_absolute_difference_in_changes_between_members_as_percent_of_their_mean_size": 9.9}, "LDA against r²SCAN+rVV10": {"on_each_member's_sign": {"agree": 7, "disagree": 0}, "on_each_pair's_order": {"agree": 20, "disagree": 0, "too_close_to_tell": 1}, "mean_difference": -34.6, "mean_absolute_difference_as_percent_of_the_mean_size": 24.1, "mean_absolute_difference_in_changes_between_members_as_percent_of_their_mean_size": 9.7}, "HSE06 against r²SCAN+rVV10": {"on_each_member's_sign": {"agree": 7, "disagree": 0}, "on_each_pair's_order": {"agree": 20, "disagree": 0, "too_close_to_tell": 1}, "mean_difference": -4.97, "mean_absolute_difference_as_percent_of_the_mean_size": 3.5, "mean_absolute_difference_in_changes_between_members_as_percent_of_their_mean_size": 7.2}}}, {"quantity": "the barrier on the lowest free path found, in meV per formula unit", "methods_and_checks": ["DFT, from structures that the learned potential PET-MAD proposed. Each semilocal functional has its own relaxations, and any other method is a single point on those of r²SCAN+rVV10. A barrier is its top over the starting state, so it leaves out the larger climb from any lower structure on the way. On a free path the rows of atoms needn't reverse in step, so its barrier depends on the cell's size. The main method is r²SCAN+rVV10. The other methods have only the saddle that is highest in the main one. Barriers have no measured values. The nearest checks against measurements follow, for r²SCAN+rVV10. The steepest slope of a uniform reversal's energy against its polarisation, in stress-free cells, against alloy films' coercive fields: 4.0 times as large on 9 values (mark 50%). This missed our marks. In clamped AlScN it's 6 times. Films switch by nuclei and moving walls. That slope's relative changes, against those of coercive fields: the changes are 39% off; 12 of 14 go the right way. This met our marks."], "members": [{"member": "in quasi-random arrangement 1", "r²SCAN+rVV10": 65.8, "r²SCAN": 62.7, "PBEsol": 63.1, "LDA": 66.1, "HSE06": 62.5}, {"member": "in quasi-random arrangement 2", "r²SCAN+rVV10": 67.0, "r²SCAN": 65.1, "PBEsol": 64.1, "LDA": 65.8, "HSE06": 64.2}, {"member": "in quasi-random arrangement 3", "r²SCAN+rVV10": 66.0, "r²SCAN": 62.9, "PBEsol": 64.5, "LDA": 67.0, "HSE06": 62.7}, {"member": "in quasi-random arrangement 4", "r²SCAN+rVV10": 68.3, "r²SCAN": 65.2, "PBEsol": 66.1, "LDA": 68.9, "HSE06": 64.4}, {"member": "filling adjacent basal planes in turn", "r²SCAN+rVV10": 70.9, "r²SCAN": 68.3, "PBEsol": 68.7, "LDA": 70.9, "HSE06": 67.2}, {"member": "confined to every second basal plane", "r²SCAN+rVV10": 76.0, "r²SCAN": 73.9, "PBEsol": 70.5, "LDA": 73.2, "HSE06": 71.4}, {"member": "filling whole columns along c", "r²SCAN+rVV10": 72.3, "r²SCAN": 70.1, "PBEsol": 69.0, "LDA": 71.0, "HSE06": 68.7}], "agreement": {"margin": 2.0, "all methods": {"on_each_member's_sign": {"agree": 7, "disagree": 0}, "on_each_pair's_order": {"agree": 11, "disagree": 0, "too_close_to_tell": 10}}, "r²SCAN against r²SCAN+rVV10": {"on_each_member's_sign": {"agree": 7, "disagree": 0}, "on_each_pair's_order": {"agree": 16, "disagree": 0, "too_close_to_tell": 5}, "mean_difference": -2.59, "mean_absolute_difference_as_percent_of_the_mean_size": 3.7, "mean_absolute_difference_in_changes_between_members_as_percent_of_their_mean_size": 13.8}, "PBEsol against r²SCAN+rVV10": {"on_each_member's_sign": {"agree": 7, "disagree": 0}, "on_each_pair's_order": {"agree": 13, "disagree": 0, "too_close_to_tell": 8}, "mean_difference": -2.9, "mean_absolute_difference_as_percent_of_the_mean_size": 4.2, "mean_absolute_difference_in_changes_between_members_as_percent_of_their_mean_size": 31.6}, "LDA against r²SCAN+rVV10": {"on_each_member's_sign": {"agree": 7, "disagree": 0}, "on_each_pair's_order": {"agree": 14, "disagree": 0, "too_close_to_tell": 7}, "mean_difference": -0.486, "mean_absolute_difference_as_percent_of_the_mean_size": 1.5, "mean_absolute_difference_in_changes_between_members_as_percent_of_their_mean_size": 35.5}, "HSE06 against r²SCAN+rVV10": {"on_each_member's_sign": {"agree": 7, "disagree": 0}, "on_each_pair's_order": {"agree": 14, "disagree": 0, "too_close_to_tell": 7}, "mean_difference": -3.6, "mean_absolute_difference_as_percent_of_the_mean_size": 5.2, "mean_absolute_difference_in_changes_between_members_as_percent_of_their_mean_size": 14.9}}}, {"quantity": "the polarisation that reverses by the layered hexagonal structure, in μC/cm²", "methods_and_checks": ["DFT, from structures that the learned potential PET-MAD proposed. Each semilocal functional has its own relaxations, and any other method is a single point on those of r²SCAN+rVV10. The nearest checks against measurements follow, for r²SCAN+rVV10. The polarisation, against the remanent one of AlScN, AlBN, AlYN, AlGdN, GaScN and ZnMgO films: 7% off on 15 values (mark 10%); the changes are 37% off; 6 of 6 go the right way. This met our marks."], "members": [{"member": "in quasi-random arrangement 1", "r²SCAN+rVV10": 117.6, "r²SCAN": 117.9, "PBEsol": 116.1, "LDA": 117.1}, {"member": "in quasi-random arrangement 2", "r²SCAN+rVV10": 118.5, "r²SCAN": 118.6, "PBEsol": 117.2, "LDA": 118.3}, {"member": "in quasi-random arrangement 3", "r²SCAN+rVV10": 119.5, "r²SCAN": 119.6, "PBEsol": 118.2, "LDA": 119.4}, {"member": "in quasi-random arrangement 4", "r²SCAN+rVV10": 121.0, "r²SCAN": 121.1, "PBEsol": 119.9, "LDA": 121.3}, {"member": "filling adjacent basal planes in turn", "r²SCAN+rVV10": 126.7, "r²SCAN": 126.4, "PBEsol": 125.6, "LDA": 127.6}, {"member": "confined to every second basal plane", "r²SCAN+rVV10": 122.8, "r²SCAN": 122.7, "PBEsol": 121.5, "LDA": 123.2}, {"member": "filling whole columns along c", "r²SCAN+rVV10": 115.2, "r²SCAN": 115.2, "PBEsol": 113.7, "LDA": 115.0}], "agreement": {"margin": 0.3, "all methods": {"on_each_member's_sign": {"agree": 7, "disagree": 0}, "on_each_pair's_order": {"agree": 21, "disagree": 0}}, "r²SCAN against r²SCAN+rVV10": {"on_each_member's_sign": {"agree": 7, "disagree": 0}, "on_each_pair's_order": {"agree": 21, "disagree": 0}, "mean_difference": 0.0286, "mean_absolute_difference_as_percent_of_the_mean_size": 0.1, "mean_absolute_difference_in_changes_between_members_as_percent_of_their_mean_size": 4.9}, "PBEsol against r²SCAN+rVV10": {"on_each_member's_sign": {"agree": 7, "disagree": 0}, "on_each_pair's_order": {"agree": 21, "disagree": 0}, "mean_difference": -1.3, "mean_absolute_difference_as_percent_of_the_mean_size": 1.1, "mean_absolute_difference_in_changes_between_members_as_percent_of_their_mean_size": 4.2}, "LDA against r²SCAN+rVV10": {"on_each_member's_sign": {"agree": 7, "disagree": 0}, "on_each_pair's_order": {"agree": 21, "disagree": 0}, "mean_difference": 0.0857, "mean_absolute_difference_as_percent_of_the_mean_size": 0.3, "mean_absolute_difference_in_changes_between_members_as_percent_of_their_mean_size": 12.4}}}]}